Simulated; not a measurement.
{"formula": "K2InVF6", "space_group": "P-1", "property": "band gap", "method": {"name": "HSE06, without phonons or spin–orbit coupling", "program": "dft", "known_error": "In our tests on 44 magnetic insulators of 3d metals, HSE06 missed the measured gap, mostly an edge of absorption, by 0.7 eV on average, and was usually too wide."}, "notes": ["The least direct gap is taken within one spin.", "HSE06's band edges were sought on its k-mesh, at points where the ground state's bands lie at or near their edges, and where its own levels pointed to a narrower gap. So a place that symmetry doesn't fix is usually taken from those bands, and is only rough.", "Excitations within a partly filled d shell can absorb light far below this gap.", "HSE06 with spin–orbit coupling isn't set up here for magnets.", "Spin–orbit coupling, which is left out, may change this gap.", "Coordinates of k are in the reciprocal axes of the conventional cell.", "The remaining notes are on the crystal's structure and ground state.", "r²SCAN+U can choose the wrong magnetic order, or give one to a crystal that really has none."], "caution": "The crystal's structure or ground state is in some doubt; see the notes after the results.", "values": {"band_gap_eV": 3.47, "gap_type": "indirect", "valence_top_at": "near k = (0.4, −0.25, 0.23)", "conduction_bottom_at": "zone-boundary point k = (0, 0.5, 0)", "least_direct_gap_eV": 3.54, "least_direct_gap_at": "near k = (0.4, −0.25, 0.23)", "band_gap_with_spin_orbit_eV": null, "sizes_of_the_largest_moments_within_atomic_spheres_μB": {"V": 1.54}}, "structure": {"cell": {"a": 6.031, "b": 6.184, "c": 6.245, "alpha": 62.77, "beta": 62.01, "gamma": 61.12}, "sites": [["K", "2i", 0.2407, 0.261, 0.2716], ["In", "1a", 0, 0, 0], ["V", "1h", 0.5, 0.5, 0.5], ["F", "2i", 0.2181, 0.3388, 0.6717], ["F", "2i", 0.2427, 0.7986, 0.6145], ["F", "2i", 0.4039, 0.6576, 0.194]], "relaxed_in": "r²SCAN+U (U = 1 eV on V)", "starting_structure": "a calculated one from the Alexandria database"}, "ground_state": {"method": "r²SCAN+U", "program": "dft", "energy_above_hull_meV_per_atom": 71, "band_gap_eV": 1.76, "magnetic_order": "ferromagnetic", "kind_of_order_is_decided_in_this_method": false}, "notes_on_the_results": {"notes": ["Both edges belong to the majority spin.", "The remaining notes are on the crystal's structure and ground state.", "The magnetic order is undecided, since the lowest states are too close to rank with confidence.", "The gap depends on the order: in r²SCAN+U and on the same k-points, another state, with opposed spins and no net moment, has a gap that is 0.07 eV wider."]}, "run_times": {"this_property": ["HSE06 single point with band energies (10 atoms, 60 k-points, bands at 9 k-points, spin-polarised): 82 s on 16 vCPUs (Intel Xeon)."]}}